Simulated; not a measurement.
{"formula": "La3GdCu2O8", "space_group": "P4mm", "property": "electric field gradients and quadrupole couplings", "method": {"name": "r²SCAN+U (U = 3 eV on Cu)", "program": "dft", "known_error": "In our tests on 74 crystals, none a known magnet or with a U, 83 quadrupole couplings lay typically 10% from the measured ones, but small ones can be far off, and in four salts with nearly degenerate d orbitals Fe's Mössbauer splittings were mostly 1.6 to 3 times too large."}, "notes": ["The gradients are for atoms at rest. Vzz is the tensor's principal value of largest size. A coupling is the size of eQVzz/h, for the isotope's tabulated quadrupole moment Q (Stone, IAEA, INDC(NDS)-0833, 2021). A site's number counts its element's sites in the structure's order.", "Spin–orbit coupling is left out, which can move the gradients at and beside Gd. In our tests it moved some heavy elements' by next to nothing, and Bi's in Bi₂Se₃ by over half.", "The gradient at Gd is less sure than the known error says: in our tests on three metals, Gd's was 0.4 to 1.6 times the measured one.", "The gradients are those of the magnetic state, whose order, uneven filling of the orbitals or slight distortion can give a site a gradient or an asymmetry that the structure's symmetry forbids. Where it makes a site's atoms differ, the largest is given. An NQR line leaves out the hyperfine field of that order, which would split it.", "The remaining notes are on the crystal's structure and ground state.", "In our tests on ten oxides and oxychlorides of divalent Cu, the gap in r²SCAN with a U missed measured ones by 0.4 eV on average, and was from 1.0 too narrow to 0.4 too wide.", "r²SCAN+U can choose the wrong magnetic order, or give one to a crystal that really has none."], "caution": "The crystal's structure or ground state is in some doubt; see the notes after the results.", "values": {"sites": {"La1": {"Vzz_1e21_V_per_m2": -3.5, "asymmetry": 0.0, "isotope": "139La", "quadrupole_coupling_size_MHz": 17.4, "highest_NQR_line_MHz": 3.74}, "La2": {"Vzz_1e21_V_per_m2": -3.12, "asymmetry": 0.0, "isotope": "139La", "quadrupole_coupling_size_MHz": 15.5, "highest_NQR_line_MHz": 3.33}, "La3": {"Vzz_1e21_V_per_m2": -2.92, "asymmetry": 0.01, "isotope": "139La", "quadrupole_coupling_size_MHz": 14.6, "highest_NQR_line_MHz": 3.12}, "Gd": {"Vzz_1e21_V_per_m2": 7.06, "asymmetry": 0.0, "isotope": "155Gd", "quadrupole_coupling_size_MHz": 217, "highest_NQR_line_MHz": 108}, "Cu1": {"Vzz_1e21_V_per_m2": -6.27, "asymmetry": 0.0, "Vzz_axis": "along c", "isotope": "63Cu", "quadrupole_coupling_size_MHz": 33.3, "highest_NQR_line_MHz": 16.7}, "Cu2": {"Vzz_1e21_V_per_m2": -5.33, "asymmetry": 0.0, "Vzz_axis": "along c", "isotope": "63Cu", "quadrupole_coupling_size_MHz": 28.3, "highest_NQR_line_MHz": 14.2}, "O1": {"Vzz_1e21_V_per_m2": 12.2, "asymmetry": 0.33, "isotope": "17O", "quadrupole_coupling_size_MHz": 7.56, "highest_NQR_line_MHz": 2.22}, "O2": {"Vzz_1e21_V_per_m2": 1.03, "asymmetry": 0.1, "isotope": "17O", "quadrupole_coupling_size_MHz": 0.64, "highest_NQR_line_MHz": 0.192}, "O3": {"Vzz_1e21_V_per_m2": 11.6, "asymmetry": 0.21, "isotope": "17O", "quadrupole_coupling_size_MHz": 7.18, "highest_NQR_line_MHz": 2.14}, "O4": {"Vzz_1e21_V_per_m2": -1.01, "asymmetry": 0.13, "isotope": "17O", "quadrupole_coupling_size_MHz": 0.624, "highest_NQR_line_MHz": 0.186}}}, "structure": {"cell": {"a": 3.97, "c": 12.412}, "sites": [["La", "1a", 0, 0, 0], ["La", "1a", 0, 0, 0.3018], ["La", "1b", 0.5, 0.5, 0.5097], ["Gd", "1b", 0.5, 0.5, 0.8024], ["Cu", "1a", 0, 0, 0.6631], ["Cu", "1b", 0.5, 0.5, 0.1508], ["O", "2c", 0.5, 0, 0.1505], ["O", "2c", 0.5, 0, 0.4054], ["O", "2c", 0.5, 0, 0.6608], ["O", "2c", 0.5, 0, 0.8959]], "relaxed_in": "r²SCAN+U (U = 3 eV on Cu)", "starting_structure": "a guess, made by putting other elements into another crystal's structure, and relaxing or resizing it with learned potentials"}, "ground_state": {"method": "r²SCAN+U", "program": "dft", "energy_above_hull_meV_per_atom": 7, "magnetic_order": "antiferromagnetic"}, "notes_on_the_results": {"notes": ["By Löwdin's projections, Cu1's d orbitals hold 9.35 electrons, and dxy + dx²−y² − (dxz + dyz)/2 − dz² is −0.53, with z along the axis of Vzz; Cu2's d orbitals hold 9.35 electrons, and dxy + dx²−y² − (dxz + dyz)/2 − dz² is −0.51, with z along the axis of Vzz. These counts move charge from anions to cations, so they compare only between sites with like neighbours, and to about 0.03 electron. A positive imbalance makes Vzz more positive, but uneven p orbitals, which aren't counted, often outweigh it.", "The remaining notes are on the crystal's structure and ground state.", "The electrons with a U may settle in several states, and this is the lowest that a search found in this cell."]}, "run_times": {"this_property": ["r²SCAN+U single point with electric field gradients (28 atoms, 100 k-points, spin-polarised): 4.7 min on 16 vCPUs (Intel Xeon).", "r²SCAN+U single point (28 atoms, 100 k-points, spin-polarised): 4.6 min on 16 vCPUs (Intel Xeon).", "Together these used 2.5 vCPU-hours."]}}